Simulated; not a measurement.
{"formula": "Sr3Fe2IrO9", "space_group": "C2/m", "property": "Mössbauer parameters", "of": {"nucleus": "193Ir"}, "method": {"name": "r²SCAN", "program": "dft", "known_error": "These runs use the DFT code's usual PAW data, as the ground state did."}, "notes": ["The hyperfine field rests on the calculated magnetic order, leaves out its orbital and dipolar parts, which can be as large, and isn't given as a value. It has hardly been tested at this nucleus, and may be several times off.", "Spin–orbit coupling is left out, which can move the gradients at and beside Ir. In our tests it moved some heavy elements' by next to nothing, and Bi's in Bi₂Se₃ by over half.", "The gradients are those of the magnetic state, whose order, uneven filling of the orbitals or slight distortion can give a site a gradient or an asymmetry that the structure's symmetry forbids.", "The gradient at Ir depends on how its open d shell is filled, which spin–orbit coupling, left out here, can change. In our tests on four salts of Fe with nearly degenerate d orbitals, the splittings were mostly 1.6 to 3 times too large.", "The remaining notes are on the crystal's structure and ground state.", "The ground state's band edges weren't searched for again with spin–orbit coupling, so its gap with that may be too wide. The ground state's two gaps alone don't show whether spin–orbit coupling has inverted the bands.", "The magnetic orders were compared without spin–orbit coupling, which is strong on Ir, and can change which is lowest.", "r²SCAN+U can choose the wrong magnetic order, or give one to a crystal that really has none."], "caution": "Some of these results are doubtful; see the notes after them.", "values": {"sites": {"Ir": {"isomer_shift_mm_per_s": 0.68, "quadrupole_splitting_mm_per_s": 0.78, "Vzz_1e21_V_per_m2": 4.77, "asymmetry": 0.64, "Vzz_axis": "along b (towards a neighbouring O)", "contact_hyperfine_field_T": null}}}, "structure": {"cell": {"a": 17.503, "b": 7.949, "c": 5.532, "beta": 108.12}, "sites": [["Sr", "4g", 0, 0.2383, 0], ["Sr", "8j", 0.1602, 0.2441, 0.6584], ["Fe", "2c", 0, 0, 0.5], ["Fe", "2d", 0, 0.5, 0.5], ["Fe", "4i", 0.1636, 0, 0.1606], ["Ir", "4i", 0.3314, 0, 0.8341], ["O", "4h", 0, 0.256, 0.5], ["O", "4i", 0.077, 0, 0.301], ["O", "4i", 0.0944, 0, 0.8212], ["O", "4i", 0.239, 0, 0.5379], ["O", "4i", 0.2667, 0, 0.0593], ["O", "4i", 0.4017, 0, 0.6262], ["O", "4i", 0.4258, 0, 0.1327], ["O", "8j", 0.1694, 0.2573, 0.1686]], "relaxed_in": "r²SCAN+U (U = 2.5 eV on Fe)", "starting_structure": "a guess, made by putting other elements into another crystal's structure, and relaxing or resizing it with learned potentials"}, "ground_state": {"method": "r²SCAN+U", "program": "dft", "energy_above_hull_meV_per_atom": 0, "magnetic_order": "antiferromagnetic"}, "notes_on_the_results": {"notes": ["The parameters are for atoms at rest. Velocities are for the γ ray of 73 keV. They are calculated without the U, on the structure and in the magnetic order that r²SCAN+U gave. The splitting has the sign of eQVzz, for the ground level's tabulated quadrupole moment Q of +751 mb (Stone, IAEA, INDC(NDS)-0833, 2021).", "At Ir the calculation gives a contact hyperfine field of size 64.7 T.", "By Löwdin's projections in the DFT code, Ir's d orbitals hold 6.58 electrons, and dxy + dx²−y² − (dxz + dyz)/2 − dz² is +0.04, with z along the axis of Vzz. These counts move charge from anions to cations, so they compare only between sites with like neighbours, and to about 0.03 electron. A positive imbalance makes Vzz more positive, but uneven p orbitals, which aren't counted, often outweigh it.", "The isomer shift is against Ir metal, from the density at the nucleus by a straight line that is fitted to the measured shifts of 7 sites. So few sites make the known error itself unsure, and five of them are complex ions, which we calculated in salts of our own choice.", "By the DFT code in r²SCAN the crystal is a metal, with moments of up to 3.77 μB, so these values are of another state than the DFT code's in r²SCAN+U.", "The remaining notes are on the crystal's structure and ground state.", "The electrons with a U may settle in several states, and this is the lowest that a search found in this cell.", "The crystal has moments on Ir, which has no U, and in our tests on such compounds the gap in r²SCAN+U was typically a third of HSE06's."]}, "run_times": {"this_property": ["r²SCAN single point with electric field gradients (60 atoms, 140 k-points, spin-polarised): 4.3 min on 16 vCPUs (Intel Xeon).", "r²SCAN single point with electric field gradients on a coarser k-mesh as a check (60 atoms, 72 k-points, spin-polarised): 7.1 min on 16 vCPUs (Intel Xeon).", "r²SCAN single point, 3 runs (60 atoms, spin-polarised): from 76 s (12 k-points) to 7.9 min (140 k-points) on 16 vCPUs (AMD EPYC), summing to 17 min.", "Together these used 7.5 vCPU-hours."]}}